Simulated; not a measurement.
{"formula": "Cs2Nb3O5Cl7", "space_group": "C2/c", "property": "band gap under pressure", "method": {"name": "r²SCAN+rVV10, from cells of slightly less and more volume with the shape and atoms relaxed, at 0 K", "program": "dft", "known_error": "In our tests of r²SCAN on nine mostly stiff crystals without moments, the gap's dE/d ln V was on average 1.0 eV from the measured one and its dE/dP 7 meV per GPa, though a soft crystal's error per GPa can be many times that."}, "notes": ["The remaining notes are on the crystal's structure and ground state.", "The gap in r²SCAN+rVV10 is typically 20 to 30% too narrow, by our tests."], "values": {"gap_slope_with_pressure_meV_per_GPa": 41.1, "gap_slope_with_log_volume_eV": -1.19, "least_direct_gap_slope_with_log_volume_eV": -1.19, "hydrostatic_bulk_modulus_GPa": 28.9}, "structure": {"cell": {"a": 17.177, "b": 8.874, "c": 11.096, "beta": 109.7}, "sites": [["Cs", "8f", 0.1996, 0.0468, 0.3545], ["Nb", "4e", 0, 0.4657, 0.25], ["Nb", "8f", 0.0028, 0.2128, 0.976], ["O", "4a", 0, 0, 0], ["O", "8f", 0.0008, 0.3981, 0.8764], ["O", "8f", 0.0007, 0.2868, 0.1247], ["Cl", "4e", 0, 0.9051, 0.25], ["Cl", "8f", 0.1467, 0.2102, 0.616], ["Cl", "8f", 0.1481, 0.4414, 0.3257], ["Cl", "8f", 0.1515, 0.2178, 0.0419]], "relaxed_in": "r²SCAN+rVV10", "starting_structure": "a calculated one from the Materials Project"}, "ground_state": {"method": "r²SCAN+rVV10", "program": "dft", "energy_above_hull_meV_per_atom": 0, "band_gap_eV": 2.85, "magnetic_order": "none"}, "notes_on_the_results": {"notes": ["With 2% less and more volume (steps of 0.02 in ln V), and the shape and atoms relaxed, the pressure changes by +0.62 and −0.54 GPa, which is a bulk modulus of 28.9 GPa. Each 1% of volume changes a by 0.60%, b by 0.11% and c by 0.19%, and the angles too.", "The r²SCAN+rVV10 gap changes by +24 meV when squeezed and by −24 meV when stretched, so dE/d ln V is −1.19 eV and dE/dP is 41.1 meV per GPa.", "The gap stays direct, so the least direct gap has nearly the same slope."]}, "run_times": {"this_property": ["r²SCAN+rVV10 relaxation in a fixed cell, 9 runs (34 atoms, 60 k-points): from 22 s (1 step) to 74 s (7 steps) on 16 vCPUs (AMD EPYC), summing to 7.7 min.", "r²SCAN+rVV10 single point with band energies, 3 runs (34 atoms, 15 k-points, bands at 30 k-points): 19 to 23 s each on 16 vCPUs (AMD EPYC), summing to 62 s.", "Together these used 2.3 vCPU-hours."]}}